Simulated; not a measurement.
{"reaction": "[Co(H₂O)₆]³⁺ + C₂H₄O₇P₂⁴⁻ ⇌ [Co(C₂H₄O₇P₂)(H₂O)₃]⁻ + 3 H₂O", "what": "Binding of C₂H₄O₇P₂⁴⁻, to give Co(III) with 1 × 1-hydroxyethane-1,1-diphosphonate, at a net charge of −1", "ligand": {"name": "1-hydroxyethane-1,1-diphosphonate", "as_a_neutral_molecule": "C₂H₈O₇P₂", "SMILES_without_its_movable_protons,_and_with_its_donors_numbered": "[O-:1]P([O-:2])(=[O:3])C(C)([O-:7])P([O-:4])([O-:5])=[O:6]"}, "about": "An equilibrium in water at 25 °C and infinite dilution, of the sort that decides what wet etches, cleans and polishes dissolve and keep in solution. A complex here has one central atom, and is given in its lowest form found, with whatever number of bound waters that has. Ions and ligands are crossed to fill series, so many of these species would really precipitate, polymerise or react further, or form too slowly to be seen, and none of that is considered.", "series": ["Binding of C₂H₄O₇P₂⁴⁻, to give M(III) with 1 × 1-hydroxyethane-1,1-diphosphonate, at a net charge of −1", "Binding of L, with a charge of −4, to give Co(III) with 1 × L, at a net charge of −1", "Binding of C₂H₄O₇P₂⁴⁻, to give Co(III) with n × 1-hydroxyethane-1,1-diphosphonate, at a net charge of +3 − 4n"], "method": {"solvent": "There are two models of the water, both inside a continuum. The fuller one gives each solute 12 explicit outer waters, beyond any that are bound to its centre. The other has no outer waters. The continuum has no hydrogen bonds, and hydrates small or highly charged ions too weakly, so without outer waters a reaction that neutralises charge is often too favourable by many powers of ten.", "structures": "The learned potential OrbMol-v2, with a cheap continuum and corrections from DFT, searched the number of bound waters, the donors, the protons' places, the shape and the conformation. The lowest forms were then relaxed in B3LYP-D4 by PySCF, in C-PCM water with SMD's radii, with def2-SVP on H to F, def2-TZVP on heavier atoms (less the main groups' f functions), and diffuse functions on N, chalcogens and halogens. They were ranked by their free energy in ωB97M-V, the main method, less 8 kJ/mol for each bound water, which is our estimate of its gain from outer waters. The lowest was given outer waters, as were any close second and any likely form with one or two more bound waters, which may last only among outer ones. The lowest of those was then taken, by that method and the potential's vibrations, or by DFT's own where those were in doubt. It's used in every method. The model with no outer waters uses the form from which that cluster was begun, which needn't be its own lowest. Except under its clusters, a species is described below as it is with no outer waters.", "outer_waters": "The learned potential searched about 250 arrangements of the outer waters on that form, and B3LYP-D4 relaxed the whole of the likeliest cluster in which the solute keeps its protons and ligands. Its vibrations are from one-sided differences of DFT's forces, less the potential's estimate of their anharmonic error. A solute X has the chemical potential of X(H₂O)₁₂, less that of (H₂O)₁₂ at a twelfth of the liquid's concentration. One minimum so stands for the liquid's many arrangements. Bound waters may come off as it relaxes, which leaves more than 12 outer ones, and those further ones are subtracted at water's own chemical potential. The solute's conformation isn't searched again among the waters, so it may keep an inner hydrogen bond that they would really open. A free ligand, or an ion with only water's ligands, usually has the mean of two or three independent searches. Any CCSD(T) value with outer waters is ωB97M-V's, plus what CCSD(T) changes in the reaction without them, in which each proton is for this counted as H₃O⁺ less H₂O. There is none if a species has another form among the waters.", "free_energies": "All methods share the terms for nuclear motion: a rigid rotor with B3LYP-D4's unscaled harmonic vibrations, from differences of its forces, with Grimme's free-rotor entropy for modes under about 100 cm⁻¹. Small imaginary wavenumbers, which waters' nearly free turns often give, count as real. The terms include the spin's multiplicity and the symmetry number, which for a complex and its clusters is that of its donors on the nearest ideal polyhedron, halved if it's chiral and its ligand isn't. A linear complex has the whole molecule's, if that is larger. Other forms, conformers and orbital degeneracy aren't counted. Solutes are at 1 mol/L, and water is the pure liquid.", "stand_ins": "So it searched again, with a closed-shell element standing in for the centre, for the forms and outer waters of [Co(C₂H₄O₇P₂)(H₂O)₃]⁻. DFT relaxed both results with the real element, and the second was taken if it was clearly lower or a new form.", "energies": "Final energies are single points by PySCF, in the def2-TZVPD basis with density fitting, in SMD's continuum of water at 25 °C, with SMD18's radii for Br and I and at least 2 Å for each metal. Elements past Kr have def2's scalar-relativistic core potentials, and there is no other relativity, no spin–orbit coupling and no counterpoise correction. The second continuum is C-PCM, with 1.2 times the van der Waals radii (1.32 Å for H, and at least 2.4 Å for metals) and no surface tensions. The values in a vacuum are on the same structures. There most ions with two or more negative charges don't bind their last electrons, which only the basis holds in. Open shells are unrestricted. Several fillings of the centre's open shell were tried where its levels lie close. ", "water": "With outer waters, a water molecule's chemical potential is the step from (H₂O)₁₂ to (H₂O)₁₃, by the means of about 16 searches of each. Without them, it's that of one molecule in the continuum, at 55.34 mol/L.", "properties": "Charges, spins and Wiberg's bond orders are of ωB97M-V's orbitals in SMD, in intrinsic atomic orbitals that are built on the free atoms' Hartree–Fock orbitals. The frontier levels are that calculation's too, where the lowest empty one is often a diffuse state, and the dipole is about the centre of mass.", "tests": "Of 464 species that were searched again with twice the starts, 13 came out over 14 kJ/mol lower with outer waters, which is 2.5 powers of ten in a constant, and 13 as much higher. The largest fall was 25 kJ/mol. Of 925 searches of outer waters on ions that had several, 1 ended over 25 kJ/mol above their middle one, or the lower of two. Such a stray is left out, but wouldn't be noticed in a complex with a ligand, which nearly always has only one. In 189 reactions with no outer waters, ωB97M-V/def2-QZVPPD was 2.9 kJ/mol from the main method on average (4.2% of their free energies' mean size). In 189 reactions with no outer waters, ωB97M-V by Psi4 was 0.9 kJ/mol from the main method on average (1.3% of their free energies' mean size).", "runs": "The runs below include those on rival forms, whose warnings needn't apply to the forms that are used."}, "doubts": ["Some of these results are doubtful; see the notes after them."], "results": [{"model": "with 12 outer waters", "equation": "[Co(H₂O)₆]³⁺ + C₂H₄O₇P₂⁴⁻ ⇌ [Co(C₂H₄O₇P₂)(H₂O)₃]⁻ + 3 H₂O", "known_error": "Against 553 binding constants that were measured, or follow from measured constants, ωB97M-V's values with 12 outer waters were 2.5 powers of ten off on average (50% of their mean size), with a mean error of +1.8. The other methods' average misses were: PBE0-D3(BJ) 3.3, r²SCAN-D4 2.9, CCSD(T) 2.5 (on 131). Between like-charged cases that differ only in the ion or the ligand, the 2741 changes were off by 67% of their measured mean size, and 92% of the 1754 of a power of ten or more had the right sign. Within one oxidation state, the 2708 changes were off by 67% of their measured mean size, and 92% of the 1736 of a power of ten or more had the right sign. The check of ωB97M-V, whose marks were 2 powers of ten, 50% and 85%, was missed. For the 172 with a ligand that we class, like this one, as binding by two donors, the mean error was +2.3, with a standard deviation of 1.8. For the 6 with this case's charges, the mean error was +11.4, with a standard deviation of 2.8. For the 2 with this ion, the mean error was +4.0. For the 5 with this ligand, the mean error was +2.5, with a standard deviation of 1.8.", "scatter": "Independent searches of one solute's outer waters scatter by about 6 kJ/mol, which here is a standard deviation of about 1.3 in the value.", "log₁₀ K of binding": {"ωB97M-V": 24.6, "PBE0-D3(BJ)": 32.7, "r²SCAN-D4": 20.6}, "agreement": "The 3 methods agree in sign, and span 12.1, or 49% of ωB97M-V's value. They share the structures and the model of the water, whose errors aren't in that spread."}, {"model": "with no outer waters", "equation": "[Co(H₂O)₆]³⁺ + C₂H₄O₇P₂⁴⁻ ⇌ [Co(C₂H₄O₇P₂)(H₂O)₃]⁻ + 3 H₂O", "known_error": "Against 553 binding constants that were measured, or follow from measured constants, ωB97M-V's values with no outer waters were 9.3 powers of ten off on average (185% of their mean size), with a mean error of +9.3. The other methods' average misses were: PBE0-D3(BJ) 10.0, r²SCAN-D4 10.1, LC-ωPBE-D3(BJ) 10.4, CCSD(T) 9.1 (on 188). Between like-charged cases that differ only in the ion or the ligand, the 2741 changes were off by 121% of their measured mean size, and 93% of the 1754 of a power of ten or more had the right sign. Within one oxidation state, the 2708 changes were off by 120% of their measured mean size, and 93% of the 1736 of a power of ten or more had the right sign. The check of ωB97M-V, whose marks were 2 powers of ten, 50% and 85%, was missed. For the 172 with a ligand that we class, like this one, as binding by two donors, the mean error was +9.8, with a standard deviation of 4.6. For the 6 with this case's charges, the mean error was +37.6, with a standard deviation of 11.6. For the 2 with this ion, the mean error was +27.5. For the 5 with this ligand, the mean error was +17.5, with a standard deviation of 4.3.", "log₁₀ K of binding": {"ωB97M-V": 60.1, "PBE0-D3(BJ)": 67.6, "r²SCAN-D4": 56.5, "LC-ωPBE-D3(BJ)": 61.3}, "agreement": "The 4 methods agree in sign, and span 11.1, or 18% of ωB97M-V's value. They share the structures and the model of the water, whose errors aren't in that spread.", "in_another_continuum": {"ωB97M-V in C-PCM": 92.8}}], "free_energy's_parts_kJ_per_mol": {"ωB97M-V energy in a vacuum": -4890.9, "ωB97M-V SMD solvation": 4639.0, "B3LYP-D4 nuclear motion, with spin and symmetry": -91.0, "total with no outer waters": -342.8, "ωB97M-V change to the model with outer waters": 202.4, "total with 12 outer waters": -140.4}, "species": [{"species": "[Co(H₂O)₆]³⁺", "spin": "singlet", "spins_tried": ["singlet", "quintet"], "coordination_number": 6, "shape": "octahedral", "bonds_to_the_centre": [{"donor": "H₂O", "B3LYP-D4_lengths_Å": [1.91, 1.91, 1.911, 1.911, 1.911, 1.911], "ωB97M-V_bond_orders": [0.37, 0.37, 0.37, 0.37, 0.37, 0.36]}], "ωB97M-V_charges_e": {"Co": 1.54, "H₂O, on average": 0.24}, "most_positive_proton": {"on": "O", "ωB97M-V_charge_e": 0.46, "B3LYP-D4_bond_length_Å": 0.976}, "ωB97M-V_levels_eV": {"highest filled": -13.419, "lowest empty": -1.628}, "ωB97M-V_dipole_D": 0.04, "ωB97M-V_SMD_solvation_energy_kJ_per_mol": -2060.3, "B3LYP-D4_zero_point_energy_kJ_per_mol": 414.8, "B3LYP-D4_symmetric_stretch_of_the_bonds_to_the_centre_cm⁻¹": 479, "symmetry_number": 24, "searched": {"relaxations by the learned potential": 660, "constitutions ranked by DFT": 13, "forms that DFT began to relax": 17}, "other_forms": [{"form": "[Co(H₂O)₆]³⁺", "spin": "quintet", "shape": "octahedral", "donors": {"H₂O": 6}, "free_energy_above_it_with_no_outer_waters_kJ_per_mol": {"ωB97M-V": 48.0, "PBE0-D3(BJ)": 7.3, "r²SCAN-D4": 40.2, "LC-ωPBE-D3(BJ)": 44.9}}], "its_clusters_with_outer_waters": [{"hydrogen_bonds_given_to_the_outer_waters": 12, "hydrogen_bonds_taken_from_them": 1, "ωB97M-V_charge_on_them_e": 1.0, "B3LYP-D4_bonds_to_the_centre_Å": {"H₂O": [1.903, 1.908, 1.917, 1.922, 1.932, 1.935]}, "ωB97M-V_chemical_potential_less_that_with_no_outer_waters_kJ_per_mol": -106.9}, {"hydrogen_bonds_given_to_the_outer_waters": 12, "hydrogen_bonds_taken_from_them": 2, "ωB97M-V_charge_on_them_e": 1.0, "B3LYP-D4_bonds_to_the_centre_Å": {"H₂O": [1.906, 1.911, 1.916, 1.928, 1.935, 1.939]}, "ωB97M-V_chemical_potential_less_that_with_no_outer_waters_kJ_per_mol": -105.2}, {"hydrogen_bonds_given_to_the_outer_waters": 12, "hydrogen_bonds_taken_from_them": 0, "ωB97M-V_charge_on_them_e": 1.06, "B3LYP-D4_bonds_to_the_centre_Å": {"H₂O": [1.906, 1.91, 1.916, 1.918, 1.925, 1.927]}, "ωB97M-V_chemical_potential_less_that_with_no_outer_waters_kJ_per_mol": -120.7}]}, {"species": "C₂H₄O₇P₂⁴⁻", "spin": "singlet", "the_ligands'_movable_protons_are_on": {"alcohol O": 1}, "most_positive_proton": {"on": "O", "ωB97M-V_charge_e": 0.375, "B3LYP-D4_bond_length_Å": 0.977}, "ωB97M-V_most_negative_donor's_charge_e": -1.23, "ωB97M-V_levels_eV": {"highest filled": -8.536, "lowest empty": 1.24}, "ωB97M-V_dipole_D": 9.44, "ωB97M-V_SMD_solvation_energy_kJ_per_mol": -3119.6, "B3LYP-D4_zero_point_energy_kJ_per_mol": 216.3, "symmetry_number": 1, "searched": {"relaxations by the learned potential": 264, "constitutions ranked by DFT": 2, "forms that DFT began to relax": 5}, "its_clusters_with_outer_waters": [{"hydrogen_bonds_given_to_the_outer_waters": 0, "hydrogen_bonds_taken_from_them": 15, "ωB97M-V_charge_on_them_e": -1.2, "ωB97M-V_chemical_potential_less_that_with_no_outer_waters_kJ_per_mol": -110.8}, {"hydrogen_bonds_given_to_the_outer_waters": 0, "hydrogen_bonds_taken_from_them": 14, "ωB97M-V_charge_on_them_e": -1.15, "ωB97M-V_chemical_potential_less_that_with_no_outer_waters_kJ_per_mol": -105.7}, {"hydrogen_bonds_given_to_the_outer_waters": 0, "hydrogen_bonds_taken_from_them": 15, "ωB97M-V_charge_on_them_e": -1.21, "ωB97M-V_chemical_potential_less_that_with_no_outer_waters_kJ_per_mol": -111.9}]}, {"species": "[Co(C₂H₄O₇P₂)(H₂O)₃]⁻", "spin": "quintet", "spins_tried": ["singlet", "quintet"], "ωB97M-V_⟨S²⟩": 6.01, "coordination_number": 6, "shape": "octahedral", "opposite_each_other": ["H₂O and alcohol O of C₂H₄O₇P₂", "H₂O and phosphoryl O of C₂H₄O₇P₂", "H₂O and phosphoryl O of C₂H₄O₇P₂"], "bonds_to_the_centre": [{"donor": "phosphoryl O of C₂H₄O₇P₂", "B3LYP-D4_lengths_Å": [2.065, 2.083], "ωB97M-V_bond_orders": [0.19, 0.19]}, {"donor": "alcohol O of C₂H₄O₇P₂", "B3LYP-D4_lengths_Å": [2.103], "ωB97M-V_bond_orders": [0.18]}, {"donor": "H₂O", "B3LYP-D4_lengths_Å": [2.137, 2.139, 2.147], "ωB97M-V_bond_orders": [0.15, 0.15, 0.14]}], "ωB97M-V_charges_e": {"Co": 1.42, "C₂H₄O₇P₂": -2.67, "H₂O, on average": 0.08}, "ωB97M-V_spin_on_the_centre": 2.79, "the_ligands'_movable_protons_are_on": {"phosphoryl O": 1}, "most_positive_proton": {"on": "O", "ωB97M-V_charge_e": 0.433, "B3LYP-D4_bond_length_Å": 0.971}, "ωB97M-V_levels_eV": {"highest filled": -8.575, "lowest empty": -1.577}, "ωB97M-V_dipole_D": 21.85, "ωB97M-V_SMD_solvation_energy_kJ_per_mol": -448.6, "B3LYP-D4_zero_point_energy_kJ_per_mol": 411.3, "symmetry_number": 1, "searched": {"relaxations by the learned potential": 1176, "constitutions ranked by DFT": 128, "forms that DFT began to relax": 36}, "other_forms": [{"form": "[Co(C₂H₄O₇P₂)(H₂O)₂]⁻", "spin": "quintet", "shape": "trigonal bipyramidal", "donors": {"phosphoryl O of C₂H₄O₇P₂": 2, "alcohol O of C₂H₄O₇P₂": 1, "H₂O": 2}, "the_ligands'_movable_protons_are_on": {"phosphoryl O": 1}, "free_energy_above_it_with_no_outer_waters_kJ_per_mol": {"ωB97M-V": 16.4, "PBE0-D3(BJ)": 11.2, "r²SCAN-D4": 17.0, "LC-ωPBE-D3(BJ)": 10.1}}, {"form": "[Co(C₂H₅O₇P₂)(OH)(H₂O)₃]⁻", "spin": "singlet", "shape": "octahedral", "donors": {"phosphoryl O of C₂H₅O₇P₂": 2, "H₂O": 3, "OH": 1}, "the_ligands'_movable_protons_are_on": {"alcohol O": 1, "phosphoryl O": 1}, "free_energy_above_it_with_no_outer_waters_kJ_per_mol": {"ωB97M-V": 33.4, "PBE0-D3(BJ)": 59.6, "r²SCAN-D4": -3.1, "LC-ωPBE-D3(BJ)": 31.0}}, {"form": "[Co(C₂H₄O₇P₂)(H₂O)₄]⁻", "spin": "singlet", "shape": "octahedral", "donors": {"alcohol O of C₂H₄O₇P₂": 1, "phosphoryl O of C₂H₄O₇P₂": 1, "H₂O": 4}, "the_ligands'_movable_protons_are_on": {"phosphoryl O": 1}, "free_energy_above_it_with_no_outer_waters_kJ_per_mol": {"ωB97M-V": 36.5, "PBE0-D3(BJ)": 57.3, "r²SCAN-D4": -7.9, "LC-ωPBE-D3(BJ)": 30.4}}, {"form": "[Co(C₂H₄O₇P₂)(H₂O)₄]⁻", "spin": "singlet", "shape": "octahedral", "donors": {"phosphoryl O of C₂H₄O₇P₂": 2, "H₂O": 4}, "the_ligands'_movable_protons_are_on": {"alcohol O": 1}, "free_energy_above_it_with_no_outer_waters_kJ_per_mol": {"ωB97M-V": 39.5, "PBE0-D3(BJ)": 62.5, "r²SCAN-D4": -3.0, "LC-ωPBE-D3(BJ)": 34.8}}], "B3LYP-D4_harmonic_wavenumbers_cm⁻¹": "42 56 76 103 108 113 118 125 132 149 157 172 182 187 192 209 220 236 238 260 273 288 289 312 328 367 383 397 405 413 427 444 464 475 488 531 539 548 552 558 626 774 857 934 959 1002 1019 1074 1124 1156 1167 1278 1297 1369 1426 1427 1576 1581 1584 2938 3035 3119 3141 3751 3752 3754 3825 3826 3829", "B3LYP-D4_atoms_Å": "Co 0.000 0.000 0.000; O -1.854 0.549 0.776; P -2.578 -0.577 1.508; O -3.842 -1.084 0.893; O -2.874 -0.176 3.022; C -1.293 -1.953 1.551; C -1.792 -3.293 2.059; O -0.650 -1.961 0.392; P 0.204 -1.229 2.820; O 0.809 -0.170 1.892; O 1.060 -2.431 3.076; O -0.545 -0.656 4.008; H -2.592 -3.662 1.397; H -0.975 -4.027 2.062; H -2.198 -3.205 3.077; O -0.828 0.145 -1.967; O 1.813 -0.696 -0.892; O 0.711 2.008 -0.271; H -2.021 -0.223 3.564; H -1.589 -0.439 -2.118; H -0.214 -0.035 -2.698; H 2.356 -0.012 -1.317; H 2.401 -1.133 -0.255; H 0.006 2.676 -0.250; H 1.339 2.283 0.416", "forms_compared_with_outer_waters": {"about": "Each is from its own search, and as DFT left it. Their free energies are by ωB97M-V and the learned potential's vibrations, and are unsure by about 10 kJ/mol. ", "forms": [{"form": "[Co(C₂H₄O₇P₂)(H₂O)₃]⁻", "spin": "quintet", "shape": "octahedral", "donors": {"phosphoryl O of C₂H₄O₇P₂": 2, "alcohol O of C₂H₄O₇P₂": 1, "H₂O": 3}, "the_ligands'_movable_protons_are_on": {"phosphoryl O": 1}, "free_energy_kJ_per_mol": 0}, {"form": "[Co(C₂H₅O₇P₂)(OH)(H₂O)₃]⁻", "spin": "singlet", "shape": "octahedral", "donors": {"phosphoryl O of C₂H₅O₇P₂": 2, "H₂O": 3, "OH": 1}, "the_ligands'_movable_protons_are_on": {"alcohol O": 1, "phosphoryl O": 1}, "free_energy_kJ_per_mol": 11}]}, "its_clusters_with_outer_waters": [{"hydrogen_bonds_given_to_the_outer_waters": 6, "hydrogen_bonds_taken_from_them": 11, "ωB97M-V_charge_on_them_e": -0.21, "B3LYP-D4_bonds_to_the_centre_Å": {"alcohol O of C₂H₄O₇P₂": [2.081], "phosphoryl O of C₂H₄O₇P₂": [2.116, 2.127], "H₂O": [2.117, 2.134, 2.142]}, "ωB97M-V_chemical_potential_less_that_with_no_outer_waters_kJ_per_mol": -45.1}], "the_first_cluster's_B3LYP-D4_atoms_Å": "Co 0.000 0.000 0.000; O -1.571 0.590 1.307; P -2.144 -0.559 2.125; O -3.526 -1.006 1.749; O -2.105 -0.260 3.680; C -0.935 -1.968 1.808; C -1.363 -3.320 2.341; O -0.604 -1.923 0.521; P 0.794 -1.347 2.696; O 1.200 -0.226 1.728; O 1.687 -2.558 2.615; O 0.388 -0.881 4.072; H -2.301 -3.626 1.853; H -0.593 -4.072 2.121; H -1.530 -3.285 3.427; O -1.387 0.289 -1.607; O 1.454 -0.874 -1.267; O 0.773 1.963 -0.315; H -1.165 -0.361 4.031; H -2.252 -0.156 -1.377; H -1.065 -0.200 -2.399; H 2.178 -0.216 -1.439; H 1.884 -1.645 -0.801; H 0.075 2.543 -0.711; H 1.010 2.342 0.566; O 3.257 1.146 -1.375; H 3.610 0.875 -0.490; H 2.473 1.685 -1.140; O -3.603 -1.144 -1.045; H -3.115 -1.971 -1.262; H -3.660 -1.137 -0.063; O 2.531 -2.959 0.042; H 2.270 -2.847 0.990; H 3.499 -2.924 0.041; O -0.234 -1.521 -3.313; H 0.547 -1.378 -2.728; H 0.094 -1.501 -4.224; O -1.787 -3.225 -1.635; H -1.313 -2.966 -0.817; H -1.294 -2.752 -2.338; O 1.542 -4.526 4.524; H 2.108 -5.239 4.197; H 1.597 -3.826 3.831; O -1.339 3.014 2.573; H -1.501 2.171 2.085; H -1.576 3.714 1.946; O 1.347 2.455 2.323; H 0.440 2.765 2.555; H 1.286 1.472 2.315; O 4.056 2.709 2.614; H 4.388 3.431 2.060; H 3.074 2.787 2.573; O -4.996 -2.602 3.446; H -5.598 -3.102 2.876; H -4.473 -2.043 2.824; O 3.901 0.297 1.163; H 2.978 0.039 1.382; H 4.048 1.121 1.681; O -1.397 3.042 -1.529; H -1.545 2.089 -1.728; H -1.259 3.466 -2.390"}], "notes_on_the_results": {"doubts": ["[Co(C₂H₄O₇P₂)(H₂O)₃]⁻: Its C₂H₄O₇P₂ has a spin population of 1.1 in ωB97M-V, and so is largely a radical. The centre's oxidation state is only formal.", "[Co(C₂H₄O₇P₂)(H₂O)₃]⁻: In a cluster with outer waters: Its C₂H₄O₇P₂ has a spin population of 1.1 in ωB97M-V, and so is largely a radical. The centre's oxidation state is only formal."]}, "run_times": ["a search by a learned potential (OrbMol-v2, with a cheap continuum), with single points by B3LYP-D4 in C-PCM water in PySCF, 4 runs (3 to 22 atoms): 18 to 264 s each on 8 vCPUs (AMD EPYC, Intel Xeon).", "relaxation of the likeliest forms by B3LYP-D4 in C-PCM water, in PySCF, 4 runs (15 to 22 atoms): 275 to 1,758 s each on 8 vCPUs (AMD EPYC).", "a search by a learned potential (OrbMol-v2, with a cheap continuum), with single points and forces by B3LYP-D4 in C-PCM water in PySCF, 2 runs (19 to 22 atoms): 164 to 207 s each on 8 vCPUs (AMD EPYC, Intel Xeon).", "relaxation of the likeliest forms by B3LYP-D4 in C-PCM water, in PySCF (3 atoms): 17 s on 4 vCPUs (AMD EPYC).", "vibrations by B3LYP-D4 in C-PCM water, in PySCF (3 atoms): 5 s on 4 vCPUs (AMD EPYC).", "def2-TZVPD single points in PySCF, in four functionals in SMD water, and in ωB97M-V also in C-PCM and a vacuum, 12 runs (3 to 22 atoms): 11 to 911 s each on 4 vCPUs (AMD EPYC, Intel Xeon).", "vibrations by B3LYP-D4 in C-PCM water, in PySCF, 4 runs (15 to 22 atoms): 218 to 1,609 s each on 16 vCPUs (AMD EPYC, Intel Xeon).", "a search of outer waters by a learned potential (OrbMol-v2, with a cheap continuum), 8 runs (51 to 64 atoms): 739 to 1,622 s each on 32 vCPUs (AMD EPYC, Intel Xeon).", "relaxation with outer waters by B3LYP-D4 in C-PCM water, in PySCF, 6 runs (51 to 55 atoms): 835 to 1,481 s each on 16 vCPUs (AMD EPYC, Intel Xeon).", "vibrations with outer waters by B3LYP-D4 in C-PCM water, in PySCF, 18 runs (51 to 61 atoms): 1,850 to 6,538 s each on 32 vCPUs (AMD EPYC, Intel Xeon).", "def2-TZVPD single points in PySCF, in three functionals in SMD water, 3 runs (55 atoms): 1,227 to 1,646 s each on 16 vCPUs (AMD EPYC).", "a search by a learned potential (OrbMol-v2, with a cheap continuum), with single points by B3LYP-D4 in C-PCM water in PySCF (15 atoms): 89 s on 16 vCPUs (Intel Xeon).", "def2-TZVPD single points in PySCF, in three functionals in SMD water, 4 runs (51 to 61 atoms): 578 to 2,307 s each on 32 vCPUs (AMD EPYC, Intel Xeon).", "a search by a learned potential (OrbMol-v2, with a cheap continuum), with single points and forces by B3LYP-D4 in C-PCM water in PySCF, 2 runs (31 atoms): 1,051 to 3,532 s each on 16 vCPUs (AMD EPYC, Intel Xeon).", "relaxation of the likeliest forms by B3LYP-D4 in C-PCM water, in PySCF, 5 runs (22 to 28 atoms): 580 to 4,332 s each on 16 vCPUs (AMD EPYC, Intel Xeon).", "a search by a learned potential (OrbMol-v2, with a cheap continuum and a closed-shell stand-in for the centre), with single points and forces by B3LYP-D4 in C-PCM water in PySCF, 2 runs (31 atoms): 2,562 to 4,036 s each on 16 vCPUs (AMD EPYC).", "def2-TZVPD single points in PySCF, in four functionals in SMD water, and in ωB97M-V also in C-PCM and a vacuum, 12 runs (22 to 28 atoms): 951 to 2,043 s each on 8 vCPUs (AMD EPYC, Intel Xeon).", "vibrations by B3LYP-D4 in C-PCM water, in PySCF, 4 runs (25 to 28 atoms): 979 to 1,178 s each on 32 vCPUs (AMD EPYC, Intel Xeon).", "relaxation with outer waters by B3LYP-D4 in C-PCM water, in PySCF, 4 runs (61 to 64 atoms): 1,512 to 3,414 s each on 32 vCPUs (AMD EPYC).", "a search of outer waters by a learned potential (OrbMol-v2, with a cheap continuum), with a closed-shell stand-in for the centre, 2 runs (61 to 64 atoms): 1,160 to 2,017 s each on 32 vCPUs (AMD EPYC, Intel Xeon).", "def2-TZVPD single points in PySCF, in three functionals in SMD water (64 atoms): 1,458 s on 60 vCPUs (Intel Xeon)."]}